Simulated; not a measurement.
{"formula": "Mg17PdAl11", "space_group": "Cm", "property": "Bader charges", "method": {"name": "r²SCAN, with Bader's analysis of the density", "program": "our DFT code", "known_error": "In our tests on over 100 crystals, our DFT code's and VASP's mean charges of an element differed by 0.01 e in the median, and by about 0.3 e at most, in perchlorates, where our DFT code's match a calculation with all the electrons."}, "notes": ["Sites are numbered by element in the order of the structure's list, and are given only where an element's atoms differ by 0.05 e or more.", "A Bader charge is not an oxidation state: in a salt it's usually smaller, and in an alloy it also counts how the atoms share the space.", "Our own script averages the atoms' charges, and gives any maximum of the density on a bond between two like atoms of a non-metal or metalloid to those atoms.", "Electrons between the atoms, as in an electride, count as an atom's unless the density has a maximum there."], "values": {"mean_charges_e": {"Mg": 1.39, "Pd": -3.67, "Al": -1.81}, "charges_of_unlike_sites_e": {"Mg1": 1.53, "Mg2": 1.45, "Mg3": 1.37, "Mg4": 1.39, "Mg5": 1.38, "Mg6": 1.35, "Mg7": 1.38, "Mg8": 1.36, "Mg9": 1.41, "Mg10": 1.4, "Mg11": 1.36, "Al1": -1.39, "Al2": -1.53, "Al3": -2.02, "Al4": -1.95, "Al5": -1.9, "Al6": -1.89}, "mean_basin_volumes_Å3": {"Mg": 8.0, "Pd": 43.0, "Al": 34.8}}, "structure": {"cell": {"a": 10.421, "b": 14.771, "c": 8.934, "beta": 125.12}, "sites": [["Mg", "2a", 0, 0, 0], ["Mg", "2a", -0.002, 0, 0.642], ["Mg", "2a", 0.3176, 0, 0.7083], ["Mg", "2a", 0.3499, 0, 0.3428], ["Mg", "2a", 0.6105, 0, 0.2798], ["Mg", "4b", 0.0161, 0.3016, 0.3121], ["Mg", "4b", 0.0446, 0.359, 0.9978], ["Mg", "4b", 0.2005, 0.1998, 0.6814], ["Mg", "4b", 0.3294, 0.3311, 0.0022], ["Mg", "4b", 0.3409, 0.3439, 0.3877], ["Mg", "4b", 0.4428, 0.1578, 0.5979], ["Pd", "2a", 0.8213, 0, 0.182], ["Al", "2a", 0.6405, 0, 0.8331], ["Al", "4b", 0.0871, 0.0906, 0.3601], ["Al", "4b", 0.1847, 0.1822, 0.1846], ["Al", "4b", 0.225, 0.4085, 0.6317], ["Al", "4b", 0.2753, 0.0898, 0.9941], ["Al", "4b", 0.4973, 0.3182, 0.8104]], "relaxed_in": "r²SCAN", "starting_structure": "a calculated one from the Materials Project"}, "ground_state": {"method": "r²SCAN", "program": "our DFT code", "energy_above_hull_meV_per_atom": 13, "magnetic_order": "none"}, "run_times": {"this_property": ["Our DFT code, r²SCAN single point with Bader charges (29 atoms, 180 k-points): 58 s on 16 vCPUs (AMD EPYC)."]}}